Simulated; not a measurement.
{"formula": "C12H28O4P2Se4", "space_group": "P-1", "property": "electric field gradients and quadrupole couplings", "method": {"name": "r²SCAN+rVV10", "program": "dft", "known_error": "In our tests on 74 crystals, 83 quadrupole couplings of various elements lay typically 10% from the measured ones, and within 25% four times in five, though small ones can be far off."}, "notes": ["The gradients are for atoms at rest. Vzz is the tensor's principal value of largest size. A coupling is the size of eQVzz/h, for the isotope's tabulated quadrupole moment Q (Stone, IAEA, INDC(NDS)-0833, 2021). A site's number counts its element's sites in the structure's order.", "Our tests had no ²H. Where water or a CH₃, NH₃ or NH₄ group turns, a measured coupling is an average, and can be far smaller.", "The remaining notes are on the crystal's structure and ground state.", "In a crystal of molecules, the gap in r²SCAN+rVV10 was typically 35 to 45% narrower than by G₀W₀ in our tests."], "values": {"sites": {"C1": {"Vzz_1e21_V_per_m2": 0.6, "asymmetry": 0.27}, "C2": {"Vzz_1e21_V_per_m2": 0.73, "asymmetry": 0.4}, "C3": {"Vzz_1e21_V_per_m2": 0.68, "asymmetry": 0.27}, "C4": {"Vzz_1e21_V_per_m2": 0.78, "asymmetry": 0.45}, "C5": {"Vzz_1e21_V_per_m2": 5.59, "asymmetry": 0.07}, "C6": {"Vzz_1e21_V_per_m2": 5.57, "asymmetry": 0.08}, "H1": {"Vzz_1e21_V_per_m2": 2.78, "asymmetry": 0.03, "isotope": "2H", "quadrupole_coupling_size_MHz": 0.192, "highest_NQR_line_MHz": 0.145}, "H2": {"Vzz_1e21_V_per_m2": 2.75, "asymmetry": 0.03, "isotope": "2H", "quadrupole_coupling_size_MHz": 0.19, "highest_NQR_line_MHz": 0.144}, "H3": {"Vzz_1e21_V_per_m2": 2.8, "asymmetry": 0.03, "isotope": "2H", "quadrupole_coupling_size_MHz": 0.194, "highest_NQR_line_MHz": 0.147}, "H4": {"Vzz_1e21_V_per_m2": 2.76, "asymmetry": 0.04, "isotope": "2H", "quadrupole_coupling_size_MHz": 0.191, "highest_NQR_line_MHz": 0.145}, "H5": {"Vzz_1e21_V_per_m2": 2.8, "asymmetry": 0.03, "isotope": "2H", "quadrupole_coupling_size_MHz": 0.193, "highest_NQR_line_MHz": 0.146}, "H6": {"Vzz_1e21_V_per_m2": 2.82, "asymmetry": 0.03, "isotope": "2H", "quadrupole_coupling_size_MHz": 0.195, "highest_NQR_line_MHz": 0.147}, "H7": {"Vzz_1e21_V_per_m2": 2.79, "asymmetry": 0.03, "isotope": "2H", "quadrupole_coupling_size_MHz": 0.193, "highest_NQR_line_MHz": 0.146}, "H8": {"Vzz_1e21_V_per_m2": 2.82, "asymmetry": 0.03, "isotope": "2H", "quadrupole_coupling_size_MHz": 0.195, "highest_NQR_line_MHz": 0.148}, "H9": {"Vzz_1e21_V_per_m2": 2.83, "asymmetry": 0.02, "isotope": "2H", "quadrupole_coupling_size_MHz": 0.195, "highest_NQR_line_MHz": 0.148}, "H10": {"Vzz_1e21_V_per_m2": 2.84, "asymmetry": 0.03, "isotope": "2H", "quadrupole_coupling_size_MHz": 0.196, "highest_NQR_line_MHz": 0.148}, "H11": {"Vzz_1e21_V_per_m2": 2.78, "asymmetry": 0.03, "isotope": "2H", "quadrupole_coupling_size_MHz": 0.192, "highest_NQR_line_MHz": 0.146}, "H12": {"Vzz_1e21_V_per_m2": 2.8, "asymmetry": 0.03, "isotope": "2H", "quadrupole_coupling_size_MHz": 0.194, "highest_NQR_line_MHz": 0.147}, "H13": {"Vzz_1e21_V_per_m2": 2.61, "asymmetry": 0.09, "isotope": "2H", "quadrupole_coupling_size_MHz": 0.18, "highest_NQR_line_MHz": 0.139}, "H14": {"Vzz_1e21_V_per_m2": 2.6, "asymmetry": 0.08, "isotope": "2H", "quadrupole_coupling_size_MHz": 0.18, "highest_NQR_line_MHz": 0.139}, "P": {"Vzz_1e21_V_per_m2": -3.55, "asymmetry": 0.33}, "O1": {"Vzz_1e21_V_per_m2": 14.3, "asymmetry": 0.71, "Vzz_axis": "at 25° to its shortest bond (to C)", "isotope": "17O", "quadrupole_coupling_size_MHz": 8.86, "highest_NQR_line_MHz": 2.46}, "O2": {"Vzz_1e21_V_per_m2": 14.4, "asymmetry": 0.69, "Vzz_axis": "at 24° to its shortest bond (to C)", "isotope": "17O", "quadrupole_coupling_size_MHz": 8.94, "highest_NQR_line_MHz": 2.49}, "Se1": {"Vzz_1e21_V_per_m2": 43.4, "asymmetry": 0.11}, "Se2": {"Vzz_1e21_V_per_m2": -56.5, "asymmetry": 0.71}}}, "structure": {"cell": {"a": 8.213, "b": 8.388, "c": 8.487, "alpha": 98.19, "beta": 112.22, "gamma": 93.13}, "sites": [["C", "2i", 0.1198, 0.0203, 0.3782], ["C", "2i", 0.1239, 0.4297, 0.8197], ["C", "2i", 0.2175, 0.6213, 0.6558], ["C", "2i", 0.2447, 0.217, 0.2413], ["C", "2i", 0.2481, 0.0528, 0.2946], ["C", "2i", 0.2423, 0.5782, 0.8295], ["H", "2i", -0.015, 0.0319, 0.2912], ["H", "2i", -0.0154, 0.4454, 0.7531], ["H", "2i", 0.0812, 0.6453, 0.5888], ["H", "2i", 0.1136, 0.2271, 0.1464], ["H", "2i", 0.1251, 0.8991, 0.4113], ["H", "2i", 0.1552, 0.1088, 0.4969], ["H", "2i", 0.1452, 0.4059, 0.9486], ["H", "2i", 0.1542, 0.3245, 0.7483], ["H", "2i", 0.245, 0.5204, 0.5767], ["H", "2i", 0.2746, 0.3113, 0.3543], ["H", "2i", 0.3069, 0.7281, 0.6694], ["H", "2i", 0.3431, 0.2375, 0.1865], ["H", "2i", 0.3824, 0.0365, 0.3795], ["H", "2i", 0.3815, 0.5651, 0.9021], ["P", "2i", 0.3187, 0.8, 0.1142], ["O", "2i", 0.1948, 0.9308, 0.1352], ["O", "2i", 0.1952, 0.7172, 0.9241], ["Se", "2i", 0.4133, 0.6564, 0.3032], ["Se", "2i", 0.4349, 0.0783, 0.8872]], "relaxed_in": "r²SCAN+rVV10", "starting_structure": "a measured one from the Crystallography Open Database"}, "ground_state": {"method": "r²SCAN+rVV10", "program": "dft", "energy_above_hull_meV_per_atom": 81, "magnetic_order": "none"}, "notes_on_the_results": {"notes": ["By Löwdin's projections, O1's p orbital along the axis of Vzz holds 1.35 electrons, and the two across it 1.76 each on average; O2's p orbital along the axis of Vzz holds 1.35 electrons, and the two across it 1.76 each on average. These counts move charge from anions to cations, so they compare only between sites with like neighbours, and to about 0.03 electron. In our tests such counts followed large changes of a gradient, but not always those of about 10%."]}, "run_times": {"this_property": ["r²SCAN+rVV10 single point with electric field gradients (50 atoms, 96 k-points): 26 s on 16 vCPUs (AMD EPYC).", "r²SCAN+rVV10 single point (50 atoms, 96 k-points): 41 s on 16 vCPUs (AMD EPYC).", "Together these used 18 vCPU-minutes."]}}